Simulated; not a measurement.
{"formula": "Ag2BeGeSe4", "space_group": "I-4", "property": "point defect", "of": {"defect": "Ge on Be's site"}, "method": {"name": "HSE06 supercell at one k-point, with the atoms held where r²SCAN left them after a search in PBEsol, and corrected for its size", "program": "VASP 6.6.1, with our DFT code for the band gap and the permittivities, our DFT code for the step to the valence-band top, and pydefect 0.10.1 for the correction", "known_error": "This sort of defect wasn't checked systematically, but donors' levels deeper than 0.1 eV were 0.3 eV from measured ones on average, and anion vacancies' 0.5 eV. Any check of this hybrid's levels against measurement, here or in the notes, used r²SCAN's step from the supercell's highest filled level to the valence-band top. None was repeated with the hybrid's own step, which is used here. That step is calculated in our DFT code, and is taken to be the same in VASP."}, "notes": ["Charges from +2 to 0 were calculated, in a supercell of 48 atoms whose images lie 10.7 Å apart. There, at one mean-value k-point, away from Γ, VASP relaxed ten defect structures with PBEsol, and then, with r²SCAN, the best at each charge that the defect held. A relaxation stops, often at its first step in the second functional, once it is predicted to gain under 4 meV more in the first or 8 meV in the second, and that gain is counted. One that runs out of steps may have up to 50 meV left. The size correction (after Kumagai and Oba) uses a static permittivity of 10.4 to 10.8 by axis.", "Only the nearest neighbours are listed, so longer bonds may be left out.", "The remaining notes are on the crystal's structure and ground state.", "r²SCAN puts Cu's and Ag's filled d levels too high, so such a compound's gap is typically 0.6 to 1.1 eV too narrow, and can close."], "caution": "Some of these results are doubtful; see the notes after them.", "structure": {"cell": {"a": 5.937, "c": 10.444}, "sites": [["Ag", "2a", 0, 0, 0], ["Ag", "2c", 0, 0.5, 0.25], ["Be", "2b", 0, 0, 0.5], ["Ge", "2d", 0, 0.5, 0.75], ["Se", "8g", 0.2022, 0.2414, 0.6183]], "relaxed_in": "r²SCAN", "starting_structure": "a calculated one from the Alexandria database"}, "values": {"host_band_gap_eV": 1.69, "stable_charges": [2, 0], "further_charges_may_be_stable": true, "transition_levels": [{"charges": "+2/0", "above_valence_band_eV": 0.8, "below_conduction_band_eV": 0.9}]}, "ground_state": {"method": "r²SCAN", "program": "our DFT code", "energy_above_hull_meV_per_atom": 8, "magnetic_order": "none"}, "notes_on_the_results": {"notes": ["VASP then ran HSE06 on three of the defect's structures and on the perfect cell, with the atoms held. Those are the states that were stable in r²SCAN or might become so, and the hybrid hasn't tested any other charge. The valence-band top is the perfect cell's highest level, moved by HSE06's own step from its k-point to the true top, and the gap of 1.7 eV is HSE06's by our DFT code. The step from the perfect cell's highest filled level to the valence-band top is 0.22 eV, by two HSE06 runs in our DFT code on r²SCAN's structures: the perfect supercell at its one k-point, and the crystal's own cell on a k-mesh. Having only one k-point shifts that level, usually downwards through the exact exchange, and counting the step from it cancels that error.", "As the Fermi level rises through the gap, the defect's charge goes from +2 to 0. (+2/0) lies 0.80 eV above the valence-band top and 0.90 eV below the conduction-band bottom. It takes more than one electron at once (negative U), and there the charge +1 lies 0.12 eV higher. No negative state was found to be stable in the gap.", "Counting from the valence-band top, the study from r²SCAN's energies, in the same gap, has (+2/0) at 0.75 eV.", "At a charge of +2, it has 4 Se at 2.39 Å, where Be had 4 Se at 2.24 Å. At a charge of 0, it has 3 Se at 2.55 Å and 2 Ag at 2.73 to 2.87 Å, where Be had 4 Se at 2.24 Å (of which 1 Se is now 3.92 Å away), and lies 1.8 Å off the site.", "No run was made at a negative charge, since the search stops where PBEsol shows no level of the defect's own for more electrons, so such a state isn't ruled out."]}, "run_times": {"this_property": ["Our DFT code, r²SCAN single point (8 atoms, 4×4×4 k-mesh): 5 s on 4 vCPUs (AMD EPYC 9R45).", "Our DFT code, HSE06 single point with band energies (8 atoms, 75 k-points, bands at 3 k-points): 54 s on 16 vCPUs (AMD EPYC).", "Our DFT code, r²SCAN single point with band energies (8 atoms, 5×5×5 k-mesh, bands at 4 k-points): 14 s on 4 vCPUs (AMD EPYC).", "Our DFT code, r²SCAN DFPT Γ-point phonons, permittivity and Born charges with their ground state (8 atoms, 128 k-points, 432-point k-mesh for the density and further k-points of its own for the field's response): 1.7 min on 16 vCPUs (Intel Xeon).", "pydefect, finite-size charge corrections, 9 runs: 2 to 3 s each on 4 vCPUs (AMD EPYC), summing to 22 s.", "Our DFT code, HSE06 single point of the perfect supercell for the step to the valence-band top (48 atoms, 1 k-point): 12 s on 16 vCPUs (Intel Xeon).", "Our DFT code, HSE06 single point with band edges for the step to the valence-band top (8 atoms, 125 k-points): 14 s on 16 vCPUs (Intel Xeon).", "Its runs, timed or not, include those on the perfect crystal, and the semilocal search for the defect's structures."]}}